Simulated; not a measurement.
{"formula": "Rb3YPu2Te6", "space_group": "C2/m", "property": "magnetic ordering temperature, exchange couplings and magnons", "method": {"name": "r²SCAN+rVV10 fit to collinear orders' energies, with a classical Monte Carlo", "program": "The DFT code and UppASD 6.0.2", "known_error": "Our tests had too few crystals with such spins to give its error."}, "notes": ["These values belong to the calculated collinear order, which may well not be the real one, and another order would have others.", "The couplings are from the energies of collinear orders, with the relaxed crystal held. 16 runs were made, in cells of up to 24 atoms. The k-meshes have 24 to 45 points. The order's distortion, which is averaged out of the structure, is left out of these runs too. It lowers the calculated order, so the model can understate that order's stability and its ordering temperature.", "The Curie–Weiss temperature is much rougher than an ordering temperature, and can have the wrong sign where couplings compete.", "With the same couplings, quantum spins S would have mean-field and Curie–Weiss temperatures (S + 1)/S times as large as these classical ones.", "The remaining notes are on the crystal's structure and ground state.", "A partly filled 5f shell has several states in r²SCAN, and a calculation can end in one that is up to 0.1 eV per atom above the lowest, with another gap and another ranking of the magnetic orders.", "With moments on an open 5f shell, the gap in r²SCAN+rVV10 was typically one to two thirds of HSE06's in our tests, both without spin–orbit coupling, which may narrow them.", "r²SCAN+rVV10 can choose the wrong magnetic order, or give one to a crystal that really has none."], "caution": "Some of these results are doubtful; see the notes after them.", "values": {"neel_temperature_K": null}, "structure": {"cell": {"a": 7.919, "b": 13.733, "c": 8.79, "beta": 107.45}, "sites": [["Rb", "2a", 0, 0, 0], ["Rb", "4g", 0, 0.3317, 0], ["Y", "2d", 0, 0.5, 0.5], ["Pu", "4h", 0, 0.1664, 0.5], ["Te", "4i", 0.2402, 0, 0.704], ["Te", "8j", 0.2319, 0.3359, 0.7029]], "relaxed_in": "r²SCAN+rVV10", "starting_structure": "a calculated one from the Alexandria database"}, "ground_state": {"method": "r²SCAN+rVV10", "program": "dft", "energy_above_hull_meV_per_atom": 0, "magnetic_order": "antiferromagnetic", "kind_of_order_is_decided_in_this_method": false}, "notes_on_the_results": {"notes": ["The fit is too poor for any of the figures below to be given as a value. Such a misfit comes from couplings of more than two spins, from orbitals that are filled differently in different orders, or from longer couplings than could be fitted.", "They are fitted to E = −Σ J e·e over pairs of unit vectors, so a positive J favours parallel spins. There are 7 couplings, out to 9.1 Å, which take in those of longer bonds. Of the couplings, 4 are too small to tell from none, and taken as none. The fit misses the energies by 0.56 meV per spin, where those energies span 4.7 meV per spin. The spins are Pu 5.0 μB, by the orders' net moments. Spin–orbit coupling is left out, and the functional describes the f moments of Pu badly, so what follows may be far from the truth.", "The chief couplings in meV, each with the first atom's number of such neighbours and how their spins lie: Pu–Pu +2.13 (1 at 4.57 Å, parallel), +0.68 (2 at 4.57 Å, half opposed), −0.67 (4 at 7.93 Å, half opposed).", "All of one atom's couplings add up to: Pu +2.13 meV. In such a sum each counts as positive where it favours this order. In the model, parallel spins lie 0.66 meV per spin above this order, with the structure held.", "Cooled in UppASD, the model ends in a spiral or canted state, 0.68 meV per spin below this order. That gain is 39.0% of the cooled state's energy. In that state the Pu–Pu pairs at 4.57 Å that are parallel in this order have a mean cosine of +0.15, and the Pu–Pu pairs at 7.93 Å that are parallel in this order have a mean cosine of −0.90. The gain is under twice what the fit misses its own energies by, so it doesn't show which state is really lower.", "In a classical Monte Carlo (UppASD) the cooled state orders at 2.4 K, against 13 K in mean field. That state isn't the collinear order that was calculated. In one direction its order has next to no stiffness, since its layers or chains are hardly coupled or since couplings cancel, and a lone layer or chain of such spins never quite orders. So the Monte Carlo's figure is only an estimate: the temperature at which the order spreads across the finite sample that was simulated, or across one of its layers. Whether and where the real crystal orders would depend on its anisotropy and on quantum fluctuations, which are left out. The Curie–Weiss temperature is +3.1 K for these classical spins.", "The remaining notes are on the crystal's structure and ground state.", "The ground state's moments on plutonium are the spins alone, without the orbital moments that spin–orbit coupling brings. The real moments on plutonium, and their order, may be quite different, or they may vanish.", "In its magnetic order, a distortion strains the crystal by up to 0.5%, which is averaged out in the structure that is given.", "The ground state's band edges weren't searched for again with spin–orbit coupling, so its gap with that may be too wide."]}, "run_times": {"this_property": ["r²SCAN+rVV10 single point, 16 runs (spin-polarised): from 77 s (12 atoms, 45 k-points) to 38 min (24 atoms, 24 k-points) on 16 vCPUs, summing to 2.4 h.", "UppASD, classical Heisenberg Monte Carlo temperature scan with the model's ground state (4 spins and 14 couplings per cell, supercells of some thousands of spins): 61 s on 16 vCPUs (AMD EPYC).", "Together these used 38 vCPU-hours."]}}